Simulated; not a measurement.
{"formula": "K2MoF6", "space_group": "P-3m1", "property": "band gap", "method": {"name": "HSE06, without phonons or spin–orbit coupling", "program": "dft", "known_error": "In our one test on a magnet of a 4d or 5d metal HSE06's gap was about 2 eV wider than the measured one, and in 44 magnetic insulators of 3d metals it missed by 0.7 eV on average."}, "notes": ["The least direct gap is taken within one spin.", "An atomic sphere holds only a third to three quarters of a 4d or 5d ion's spin.", "The remaining notes are on the crystal's structure and ground state.", "The gap in r²SCAN+U may be too narrow, but a U on Mo or W can also open a gap in a crystal that is really a metal.", "r²SCAN+U can choose the wrong magnetic order, or give one to a crystal that really has none."], "caution": "The crystal's structure or ground state is in some doubt; see the notes after the results.", "values": {"band_gap_eV": 2.11, "gap_type": "indirect", "valence_top_at": "M", "conduction_bottom_at": "Γ", "least_direct_gap_eV": 2.2, "least_direct_gap_at": "M", "sizes_of_the_largest_moments_within_atomic_spheres_μB": {"Mo": 1.11}}, "structure": {"cell": {"a": 5.803, "c": 4.653}, "sites": [["K", "2d", "1/3", "2/3", 0.3002], ["Mo", "1a", 0, 0, 0], ["F", "6i", 0.1621, 0.8379, 0.7641]], "relaxed_in": "r²SCAN+U (U = 2.7 eV on Mo)", "starting_structure": "a calculated one, made by putting other elements into a structure from the Materials Project or the Crystallography Open Database and relaxing it with the learned potential PET-OMat"}, "ground_state": {"method": "r²SCAN+U", "program": "dft", "energy_above_hull_meV_per_atom": 0, "band_gap_eV": 1.79, "magnetic_order": "ferromagnetic", "kind_of_order_is_decided_in_this_method": false}, "notes_on_the_results": {"notes": ["Both edges belong to the majority spin.", "The remaining notes are on the crystal's structure and ground state.", "The magnetic order is undecided, since the lowest states are too close to rank with confidence.", "The gap depends on the order: in r²SCAN+U and on the same k-points, another state, with opposed spins and no net moment, has a gap that is 0.08 eV wider."]}, "run_times": {"this_property": ["HSE06 single point with band energies, 2 runs (9 atoms, 60 k-points, bands at 3 k-points, spin-polarised): 12 to 24 s each on 16 vCPUs.", "PBEsol+U single point, 2 runs (9 atoms, 36 k-points, spin-polarised): 4 s each on 4 vCPUs (Intel Xeon 6975P-C).", "PBEsol+U search for the lowest filling of the orbitals (9 atoms, 36 k-points, spin-polarised, light settings): 27 s on 4 vCPUs (Intel Xeon Platinum 8124M).", "Together these used 12 vCPU-minutes."]}}